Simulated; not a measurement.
{"property": "adsorption energy", "adsorbate": "Hacac", "adsorbate_name": "acetylacetone (enol)", "adsorbate_formula": "C5H8O2", "surface": "bare Nb(110)", "series": ["Adsorption of Hacac on the close-packed faces of bare metals, changing the metal"], "definition": "The energy of the slab with one adsorbate, less those of the relaxed clean slab and the free adsorbate, so that a negative one means binding. It has no zero-point, thermal or spin–orbit term.", "method": "Plane-wave PAW DFT, with a dipole correction and Gaussian smearing of 0.2 eV, extrapolated to none. r²SCAN+rVV10 relaxed the slabs at a cutoff of 570 eV with a Γ-centred 3×3 mesh. rev-vdW-DF2 and vdW-DF2 each relaxed the lowest structure and its references again, with no search of its own (so a looser form may be lower in it) and with the slab scaled to its own lattice, at 510 eV (570 for vdW-DF2). The free adsorbate is in a box, at Γ with 0.01 eV of smearing, relaxed from a conformer that the learned potential OrbMol chose. The DFT code's cutoffs are the middle of a smooth edge, and its single points have its search for lower electronic states. The slab's runs have no spin.", "slab": "The slab was cut from the bulk crystal, with 4 atomic layers. The lowest 2 are held at the bulk's places. Its cell has 64 Nb, and one adsorbate on one side, which is 0.81 per nm².", "search": "The learned potential PET-MAD with D3 and another learned potential proposed poses from 240 starts and 48 further moves. DFT took a few steps in 12 trials, and went on to relax 4. The search was for the whole molecule, and didn't look for its reactions, whose products may lie much lower. Starts were put in contact, so a barrier may lie between the gas and a structure here.", "known_errors": "Against 16 measured energies of NH₃ and small organic molecules on Cu, Ag, Au and Pt, r²SCAN+rVV10 failed our check. It missed them by 0.22 eV on average (31% of their mean), always binding too strongly, and changes between like cases by 0.22 eV (42%). The other methods' errors in the energies were 11% in rev-vdW-DF2, 34% in vdW-DF2 and 55% in RPBE (4 cases). Against the RPA on its own structures, on Cu, Ru, Mo and TiN, r²SCAN+rVV10 bound molecules more strongly by 0.42 eV on average (44%, in 38 cases), and atoms and radicals by 0.45 eV (12%, in 17). rev-vdW-DF2 did so by 21% and 13%. In 70 random cases, two searches that were at least as thorough as this one differed by over 0.05 eV in five (by up to 1.2 eV, or about 50%), and in a sixth only one of them found a minimum with the molecule whole. So a lower structure is missed in a few per cent or more. In 25 cases, 1.3 to 2 times the area moved the energy by 0.02 eV on average (1%), and 0.19 at most. On ten metallic faces two more held layers moved CO's and O's energies by 0.06 eV on average (2%), and by 0.13 at most.", "adsorption_energy_eV": {"r²SCAN+rVV10": -3.52, "rev-vdW-DF2": -2.96, "vdW-DF2": -1.86}, "agreement": "The 3 functionals agree on the sign. They span 1.66 eV, or 47% of r²SCAN+rVV10's value.", "lower_product_from_another_start": {"about": "So in r²SCAN+rVV10 the whole adsorbate is at best metastable. The barrier to this wasn't calculated and may be high, and other products may lie lower.", "binding": "It is split into C5H7O2 (bonded to the surface's Nb) and H (bonded to the surface's Nb). Within the adsorbate 1 O–H bond opened.", "energy_from_the_same_zero_eV": {"r²SCAN+rVV10": -5.25, "rev-vdW-DF2": -4.79, "vdW-DF2": -3.98}}, "log10_of_the_desorption_rate_per_s": {"about": "Only an estimate, which takes the binding energy for the barrier. Its prefactor of 1e16 per second is assumed, and could be off by two or three powers of ten. Each 0.1 eV of error in the energy is about another, and r²SCAN+rVV10 mostly binds too strongly, so the true rate is probably higher, and may lie outside the range. A reaction may come first.", "150 °C": {"r²SCAN+rVV10": -26, "range_over_the_functionals": [-26, -6]}, "300 °C": {"r²SCAN+rVV10": -15, "range_over_the_functionals": [-15, 0]}}, "in_r²SCAN+rVV10": {"geometry": {"about": "A bond here is a distance within 0.4 Å of the sum of two covalent radii, or 0.3 Å with H.", "binding": "2 of its C are each bonded to 2 Nb of the surface; 1 of its O is bonded to 3 Nb of the surface; 1 of its O is bonded to 1 Nb of the surface; 1 of its C is bonded to 1 Nb of the surface.", "bonds_to_the_surface": {"adsorbate C (which had bonds to 2 C and 1 H) to surface Nb": {"ang": [2.26, 2.41], "bond_index_ICOBI": [0.41, 0.25]}, "adsorbate O (which had bonds to 1 C) to surface Nb": {"ang": [2.18, 2.23, 2.24], "bond_index_ICOBI": [0.33, 0.32, 0.3]}, "adsorbate C (which had bonds to 2 C and 1 O) to surface Nb": {"ang": [2.33, 2.35, 2.56], "bond_index_ICOBI": [0.38, 0.44, 0.23]}, "adsorbate O (which had bonds to 1 C and 1 H) to surface Nb": {"ang": [2.25], "bond_index_ICOBI": [0.28]}}, "height_of_its_lowest_O_over_the_outermost_Nb_ang": 1.37, "its_most_changed_bonds_free_and_adsorbed_ang": {"C–O": [[1.254, 1.449], [1.312, 1.462]], "C–C": [[1.376, 1.46], [1.426, 1.474], [1.486, 1.503], [1.501, 1.511]], "O–H": [[1.036, 0.971]]}, "largest_move_in_the_slab_but_for_H_ang": {"Nb": 0.17}, "shortest_distance_to_its_periodic_images_ang": 7.18}, "parts_of_the_energy_eV": {"straining_the_slab": 0.36, "straining_the_adsorbate": 4.32, "joining_the_two_in_those_shapes": -8.2}, "rVV10's_term_within_the_whole_eV": -0.66, "bader_charges_e": {"net_on_the_adsorbate's_atoms": -1.79, "at_its_closest_bonds_before_and_after": {"adsorbate O (which had bonds to 1 C)": [-1.2, -1.22], "adsorbate O (which had bonds to 1 C and 1 H)": [-1.2, -1.16], "adsorbate C (which had bonds to 2 C and 1 H)": [-0.05, -0.4], "adsorbate C (which had bonds to 2 C and 1 O)": [0.91, 0.13]}}, "dipole_of_the_free_adsorbate_debye": 3.12, "work_function_clean_and_covered_eV": [4.67, 3.82], "d_band_centre_of_the_clean_site_from_the_fermi_level_eV": {"Nb": 0.98}, "other_relaxed_structures": [{"binding": "3 of its C are each bonded to 1 Nb of the surface; 1 of its O is bonded to 3 Nb of the surface; 1 of its O is bonded to 2 Nb of the surface.", "closest_bonds": ["adsorbate C (which had bonds to 2 C and 1 O) to surface Nb, 2.23 Å", "adsorbate C (which had bonds to 2 C and 1 O) to surface Nb, 2.24 Å"], "energy_from_the_same_zero_eV": -3.4}], "structure": {"about": "In Å, from the slab's nearest atom, with z along the outward normal.", "cell_ang": [[11.411, 0.0, 0.0], [-3.804, 10.758, 0.0], [0.0, 0.0, 28.0]], "adsorbate": ["C 1.71 -2.67 3.09", "C 2.28 -2.05 1.84", "O 1.42 -1.00 1.32", "C 3.67 -1.56 1.82", "C 4.10 -0.19 2.12", "C 3.46 0.62 3.21", "O 5.55 -0.26 2.30", "H 0.71 -3.08 2.93", "H 1.63 -1.92 3.89", "H 2.36 -3.48 3.42", "H 4.43 -2.32 2.12", "H 3.81 1.65 3.19", "H 2.38 0.65 3.08", "H 3.68 0.19 4.20", "H 5.87 0.61 2.59"], "nearest_atoms_of_the_slab": ["Nb 0.00 0.00 0.00", "Nb 2.99 -0.07 0.04", "Nb 1.04 -2.76 0.00", "Nb 3.86 -2.91 0.01", "Nb 5.82 -0.06 0.07", "Nb 6.85 -2.86 -0.09", "Nb 4.83 2.61 -0.13", "Nb 2.00 -1.44 -2.30", "Nb 7.64 2.63 -0.09", "Nb 1.91 2.68 -0.11", "Nb 8.60 -0.04 -0.08", "Nb 4.90 -5.51 -0.05"]}}, "as_the_other_functionals_relaxed_it": {"rev-vdW-DF2": {"lattice_longer_by_percent": 0.0, "binding": "2 of its C are each bonded to 2 Nb of the surface; 1 of its O is bonded to 3 Nb of the surface; 1 of its C is bonded to 1 Nb of the surface; 1 of its O is bonded to 1 Nb of the surface.", "bond_from_its_C_to_Nb_ang": 2.27}, "vdW-DF2": {"lattice_longer_by_percent": 2.6, "binding": "1 of its O is bonded to 3 Nb of the surface; 1 of its C is bonded to 1 Nb of the surface; 2 of its C are each bonded to 2 Nb of the surface; 1 of its O is bonded to 1 Nb of the surface.", "bond_from_its_O_to_Nb_ang": 2.23}}, "orbital_levels_from_the_vacuum_eV": {"about": "An empty level within 1.2 eV of the vacuum is left out.", "r²SCAN+rVV10": {"free_adsorbate": {"highest_filled": -6.14, "lowest_empty": -2.11}}}, "runs_below": "They are those on the slab with its adsorbate, and any that ran out of memory. The references' had like inputs, and are left out with their warnings. The first steps were stopped after six on purpose, which the DFT code can call a failure.", "run_times": ["relaxations with a learned potential, and not DFT (79 atoms): 51 s on one shared H100.", "search for poses with the learned potential PET-MAD-S 1.6.0 and D3 (79 atoms): 806 s on 16 vCPUs (AMD EPYC).", "r²SCAN+rVV10 first steps from several poses in the DFT code, 4 runs (79 atoms): 1,122 to 2,185 s each on 8 vCPUs (AMD EPYC, Intel Xeon).", "r²SCAN+rVV10 relaxation, 4 runs (79 atoms): 269 to 742 s each on 8 vCPUs (AMD EPYC).", "r²SCAN+rVV10 single point, 3 runs (79 atoms): 232 to 672 s each on 16 vCPUs (AMD EPYC, Intel Xeon).", "rev-vdW-DF2 relaxation, 2 runs (79 atoms): 775 to 1,388 s each on 8 vCPUs (Intel Xeon).", "rev-vdW-DF2 single point, 2 runs (79 atoms): 93 to 226 s each on 16 vCPUs (Intel Xeon).", "run in the DFT code that needed more memory, 2 runs: 139 to 155 s each on 8 vCPUs (Intel Xeon).", "vdW-DF2 relaxation, 2 runs (79 atoms): 489 to 790 s each on 16 vCPUs (AMD EPYC, Intel Xeon).", "vdW-DF2 single point, 2 runs (79 atoms): 70 to 104 s each on 16 vCPUs (AMD EPYC)."]}